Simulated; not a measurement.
{"material": "amorphous SiO₂/largely crystalline HfO₂ with an oxide layer of 50% Ba and 50% Pa", "family": "dipole layers between amorphous silica and largely crystalline hafnia", "design": {"dopant": "Ba", "codopant": "Pa", "share": 50}, "added_cations_1e14_per_cm2": {"Ba": 3.63, "Pa": 3.63}, "method": "Learned potentials made this structure. NEP89 quenched the two films, and PET-MAD relaxed them, and then, with every mass set to 25 u, melted the middle of the stack at 5000 K, held it at 3200 K for 4.5 ps, cooled it to 1400 K in 9 ps and then to 100 K, and relaxed it. r²SCAN at 500 eV (PAW, Γ point, dipole correction) then relaxed it for up to 12 steps, towards 0.12 eV/Å. Atoms tagged 0 stayed where the potentials put them, and those tagged 2 moved as one body. The undoped stacks' and crystalline oxides' values were calculated beforehand in the DFT code, with the same PAW files. A threshold shift is the vacuum step of a blank, which is the same stack with a layer of HfO₂, less this stack's.", "check_against_measurements": "This method missed its check: for six elements, differences between mean shifts were 0.32 V off, where 0.25 was allowed and predicting no change gives 0.44. That supports a large change's direction, and not its size. The other quantities are unchecked. No measured shift was compared for Ba. No measured shift was compared for Pa.", "limits": "There is no silicon channel, gate metal or fixed charge, and the layer was put at the interface by hand. The potentials have no explicit long-range electrostatics. PET-MAD's energies favour large dipoles more than r²SCAN's do, so it probably exaggerates differences between layers. The slab's free faces can set its gap. The melt's height is fixed by an assumed volume for each oxide, which the added thickness mostly repeats.", "note": "This is one small glass. Its step scatters from glass to glass by 0.6 to 1.2 V, depending on the layer, so only the mean of many is a prediction. A state's shares are as the DFT code divides it among the atoms, and another division would give other shares.", "zero_of_the_shifts": "The blank only adds HfO₂ to HfO₂, which should shift nothing, yet its vacuum step lies 0.26 ± 0.05 V from that of the stack with no layer, for an unknown cause. So the zero of these shifts is unsure by about that much, and those from the blank were mostly more negative than the measured ones.", "threshold_shift_of_all_cells_V": {"mean": -0.665, "standard_error": 0.073, "cells": 128, "mean_from_the_stack_with_no_layer": -0.401}, "r2SCAN": {"vacuum_step_hafnia_less_silica_eV": -1.232, "slab_gap_eV": 2.791, "highest_filled_state_shares": {"Si": 0.05, "O": 0.93, "Hf": 0.0, "Pa": 0.0, "Ba": 0.02}, "lowest_empty_state_shares": {"Si": 0.0, "O": 0.11, "Hf": 0.0, "Pa": 0.89, "Ba": 0.0}, "threshold_shift_V": -0.384, "largest_force_left_eV_per_angstrom": 0.079, "dopants": {"Ba": {"effective_coordination_number": 5.24, "oxygen_bond_angstrom": 2.67, "share_of_its_oxygens_on_Si": 0.47, "share_of_its_oxygens_on_Hf": 0.35}, "Pa": {"effective_coordination_number": 4.98, "oxygen_bond_angstrom": 2.141, "share_of_its_oxygens_on_Si": 0.26, "share_of_its_oxygens_on_Hf": 0.53}}, "Si_O_Si_bridges": 41, "oxygens_on_one_Si": 14, "O_O_bonds": 0}, "structure_from_the_learned_potentials": {"cell_angstrom": [10.5, 10.5, 30.0], "elements": "Si O Si O O O O O O Si O O O O Si Si O Si O Si O O O O Si O Si Si O O Si O O Si Si Si O O O Si O Si O O O Si Si Si Si O O O O O O O O O O O Si Si O O Si O O Si O O O O Hf O O O O O O O O O O O Hf Hf Hf O Hf O O O O O Hf Hf O O Hf O Hf O O O Hf O O O O Hf Hf O O Hf O O O O Hf Hf O O Hf Hf O O Hf O O Hf O O O Hf Hf O O O Hf O Hf O Hf O O O O O Pa O Ba Ba O O O O Ba Ba Pa O O Pa O O Pa O", "tags": "1110101011001010111000011000011000001001101011011110011011100010000111001111212221121112122211122121222212112221222121112112111221111221122122221111111111111111111111", "positions_angstrom": [[1.83, 0.726, 10.136], [1.886, 2.394, 10.553], [8.137, 0.078, 11.798], [9.895, 1.526, 6.33], [4.508, 2.258, 15.421], [2.95, 8.216, 5.608], [7.886, 1.701, 12.014], [3.954, 6.67, 9.033], [4.059, 0.094, 17.243], [8.84, 3.012, 12.305], [7.539, 0.433, 5.562], [5.524, 9.154, 5.533], [9.337, 10.044, 12.65], [8.316, 4.594, 7.974], [6.256, 8.22, 11.738], [4.426, 3.384, 8.856], [3.341, 4.63, 12.16], [6.948, 5.303, 8.598], [9.783, 3.273, 10.97], [0.412, 2.685, 6.873], [1.203, 8.597, 7.52], [1.874, 0.763, 8.498], [1.94, 2.366, 6.457], [6.342, 6.774, 8.107], [8.178, 5.762, 11.4], [10.326, 4.081, 6.308], [7.068, 9.426, 6.004], [8.041, 10.284, 8.603], [0.317, 2.795, 8.502], [5.674, 8.27, 10.218], [6.749, 6.868, 15.929], [9.375, 7.399, 7.554], [2.1, 6.208, 7.103], [9.219, 7.242, 5.936], [4.06, 9.236, 6.263], [2.875, 1.327, 7.308], [5.304, 7.778, 15.86], [3.12, 4.274, 8.528], [8.546, 5.795, 5.611], [3.76, 1.337, 14.285], [6.779, 9.67, 12.414], [1.636, 7.568, 6.33], [7.444, 7.109, 11.972], [5.764, 4.244, 8.503], [7.259, 5.422, 10.152], [4.21, 3.256, 11.93], [8.265, 1.59, 6.439], [5.122, 7.737, 8.74], [0.586, 6.83, 10.704], [4.572, 2.924, 10.406], [7.824, 10.219, 10.201], [0.289, 7.352, 5.403], [3.415, 0.221, 6.264], [9.721, 6.003, 11.073], [1.295, 7.078, 12.099], [9.588, 9.929, 8.267], [5.548, 3.764, 12.748], [3.607, 2.057, 12.836], [8.102, 4.499, 12.42], [7.849, 1.303, 8.018], [10.303, 8.498, 8.317], [2.657, 5.803, 8.577], [1.462, 5.932, 9.662], [7.112, 9.356, 7.635], [8.732, 4.411, 6.43], [4.313, 8.902, 7.814], [8.168, 8.371, 5.402], [0.3, 2.442, 10.06], [7.641, 8.036, 15.176], [0.064, 8.129, 9.866], [4.19, 2.051, 7.954], [7.878, 3.098, 5.937], [5.452, 1.454, 17.01], [2.306, 0.255, 19.104], [2.045, 8.393, 15.944], [0.481, 3.125, 19.918], [0.667, 4.27, 24.597], [4.117, 5.821, 20.894], [4.168, 4.27, 24.597], [0.668, 9.519, 24.598], [9.42, 1.86, 22.588], [4.245, 3.127, 20.591], [0.818, 2.697, 16.643], [7.668, 9.518, 24.597], [6.06, 9.319, 14.621], [4.161, 4.442, 19.026], [5.92, 7.212, 20.473], [4.17, 9.518, 24.597], [2.592, 7.048, 20.4], [5.919, 9.836, 22.778], [5.917, 1.863, 22.588], [9.42, 9.835, 22.777], [5.982, 8.603, 18.936], [8.96, 3.704, 17.625], [9.422, 1.851, 20.39], [2.418, 8.368, 24.168], [4.165, 7.078, 24.535], [0.693, 6.562, 20.923], [9.419, 3.119, 24.17], [5.729, 3.074, 18.31], [4.169, 5.703, 23.067], [7.671, 4.269, 24.598], [7.671, 7.077, 24.538], [4.17, 1.829, 24.544], [9.298, 7.172, 20.469], [2.418, 4.588, 22.779], [4.19, 8.381, 20.811], [4.504, 10.41, 14.144], [9.419, 4.583, 22.775], [5.919, 3.118, 24.171], [9.419, 8.368, 24.169], [7.62, 0.671, 20.981], [0.669, 7.077, 24.542], [4.17, 0.456, 23.072], [2.413, 7.114, 22.584], [3.17, 5.989, 14.556], [0.669, 1.828, 24.543], [2.738, 2.828, 18.519], [7.716, 4.823, 18.785], [4.206, 9.726, 19.276], [2.42, 1.866, 22.589], [5.982, 0.599, 18.938], [7.692, 9.78, 19.429], [2.419, 3.12, 24.172], [0.634, 0.831, 21.005], [9.524, 5.772, 18.985], [2.388, 1.841, 20.368], [5.92, 4.586, 22.779], [5.92, 7.111, 22.586], [5.978, 2.081, 20.385], [9.278, 8.559, 19.024], [4.1, 5.249, 17.066], [7.712, 3.189, 20.18], [7.67, 0.453, 23.07], [0.668, 5.705, 23.068], [8.977, 0.791, 18.816], [5.832, 5.638, 19.133], [7.669, 1.827, 24.54], [0.67, 0.456, 23.071], [7.699, 5.896, 20.815], [7.671, 5.702, 23.068], [9.422, 7.111, 22.586], [5.919, 8.368, 24.167], [2.42, 9.84, 22.78], [0.971, 5.724, 16.544], [6.678, 0.305, 15.887], [0.145, 0.824, 10.341], [2.263, 0.991, 14.813], [4.878, 5.597, 13.541], [2.355, 5.514, 18.996], [9.877, 7.9, 16.66], [9.021, 1.804, 15.8], [6.459, 5.609, 14.931], [2.95, 8.109, 18.645], [2.597, 10.178, 10.978], [5.218, 7.834, 12.944], [1.302, 9.514, 12.996], [1.05, 4.799, 13.427], [1.874, 0.824, 16.983], [0.183, 10.426, 16.527], [7.603, 8.423, 20.92], [0.586, 4.29, 18.07], [4.171, 0.628, 20.85], [7.494, 6.332, 17.234], [3.029, 6.876, 16.656], [9.725, 2.88, 13.618]]}, "structure_after_r2SCAN": {"cell_angstrom": [10.5, 10.5, 30.0], "elements": "Si O Si O O O O O O Si O O O O Si Si O Si O Si O O O O Si O Si Si O O Si O O Si Si Si O O O Si O Si O O O Si Si Si Si O O O O O O O O O O O Si Si O O Si O O Si O O O O Hf O O O O O O O O O O O Hf Hf Hf O Hf O O O O O Hf Hf O O Hf O Hf O O O Hf O O O O Hf Hf O O Hf O O O O Hf Hf O O Hf Hf O O Hf O O Hf O O O Hf Hf O O O Hf O Hf O Hf O O O O O Pa O Ba Ba O O O O Ba Ba Pa O O Pa O O Pa O", "tags": "1110101011001010111000011000011000001001101011011110011011100010000111001111212221121112122211122121222212112221222121112112111221111221122122221111111111111111111111", "positions_angstrom": [[1.784, 0.713, 10.132], [1.826, 2.381, 10.558], [7.944, 0.223, 11.773], [9.895, 1.526, 6.33], [3.974, 2.193, 15.315], [2.95, 8.216, 5.608], [7.634, 1.841, 11.843], [3.954, 6.67, 9.033], [3.64, 0.129, 17.007], [8.625, 3.115, 12.172], [7.539, 0.433, 5.562], [5.524, 9.154, 5.533], [9.077, 10.289, 12.763], [8.316, 4.594, 7.974], [6.245, 8.319, 11.604], [4.426, 3.384, 8.856], [3.132, 4.542, 12.009], [6.917, 5.336, 8.51], [9.689, 3.267, 10.92], [0.412, 2.685, 6.873], [1.203, 8.597, 7.52], [1.874, 0.763, 8.498], [1.94, 2.366, 6.457], [6.278, 6.759, 7.922], [8.101, 5.9, 11.275], [10.326, 4.081, 6.308], [7.068, 9.426, 6.004], [8.041, 10.284, 8.603], [0.317, 2.795, 8.502], [5.708, 8.301, 10.083], [6.365, 6.908, 15.717], [9.375, 7.399, 7.554], [2.1, 6.208, 7.103], [9.219, 7.242, 5.936], [4.06, 9.236, 6.263], [2.875, 1.327, 7.308], [4.947, 7.836, 15.658], [3.12, 4.274, 8.528], [8.546, 5.795, 5.611], [3.389, 1.255, 14.096], [6.581, 9.799, 12.315], [1.636, 7.568, 6.33], [7.515, 7.313, 11.866], [5.764, 4.244, 8.503], [7.123, 5.657, 10.052], [4.067, 3.202, 11.849], [8.265, 1.59, 6.439], [5.12, 7.719, 8.66], [0.53, 6.788, 10.665], [4.576, 2.884, 10.375], [7.803, 10.226, 10.197], [0.289, 7.352, 5.403], [3.415, 0.221, 6.264], [9.633, 5.972, 10.87], [1.125, 6.99, 12.116], [9.588, 9.929, 8.267], [5.34, 3.786, 12.722], [3.496, 1.956, 12.661], [7.916, 4.613, 12.239], [7.849, 1.303, 8.018], [10.303, 8.498, 8.317], [2.657, 5.803, 8.577], [1.465, 5.937, 9.65], [7.112, 9.356, 7.635], [8.732, 4.411, 6.43], [4.313, 8.902, 7.814], [8.168, 8.371, 5.402], [0.244, 2.432, 10.056], [7.306, 8.066, 15.013], [0.069, 8.142, 9.871], [4.19, 2.051, 7.954], [7.878, 3.098, 5.937], [5.09, 1.458, 16.822], [1.828, 0.369, 18.794], [1.624, 8.365, 15.488], [0.012, 3.147, 19.61], [0.156, 4.341, 24.308], [3.623, 5.893, 20.604], [3.657, 4.341, 24.309], [0.157, 9.59, 24.309], [8.909, 1.932, 22.299], [3.72, 3.178, 20.303], [0.41, 2.906, 16.281], [7.157, 9.589, 24.308], [5.75, 9.35, 14.426], [3.684, 4.518, 18.762], [5.413, 7.276, 20.192], [3.658, 9.59, 24.309], [2.085, 7.109, 20.122], [5.408, 9.907, 22.489], [5.406, 1.934, 22.3], [8.908, 9.906, 22.488], [5.469, 8.656, 18.657], [8.536, 3.707, 17.465], [8.909, 1.914, 20.078], [1.906, 8.439, 23.88], [3.654, 7.149, 24.246], [0.189, 6.631, 20.641], [8.908, 3.19, 23.882], [5.263, 3.122, 18.06], [3.658, 5.774, 22.779], [7.159, 4.34, 24.31], [7.16, 7.148, 24.249], [3.659, 1.9, 24.256], [8.809, 7.246, 20.188], [1.907, 4.659, 22.49], [3.68, 8.44, 20.536], [4.104, 10.314, 14.008], [8.908, 4.654, 22.486], [5.408, 3.189, 23.882], [8.908, 8.439, 23.88], [7.13, 0.725, 20.703], [0.157, 7.148, 24.253], [3.659, 0.528, 22.783], [1.902, 7.185, 22.295], [2.994, 6.028, 14.315], [0.158, 1.899, 24.255], [2.225, 2.888, 18.199], [7.248, 4.867, 18.565], [3.668, 9.793, 19.02], [1.909, 1.937, 22.301], [5.47, 0.648, 18.722], [7.173, 9.827, 19.166], [1.907, 3.191, 23.884], [0.112, 0.867, 20.712], [9.077, 5.832, 18.711], [1.85, 1.903, 20.098], [5.409, 4.657, 22.491], [5.408, 7.183, 22.297], [5.468, 2.146, 20.144], [8.784, 8.641, 18.759], [3.633, 5.317, 16.839], [7.211, 3.243, 19.955], [7.159, 0.524, 22.782], [0.157, 5.776, 22.779], [8.406, 0.865, 18.507], [5.362, 5.672, 18.89], [7.158, 1.898, 24.251], [0.159, 0.527, 22.782], [7.223, 5.96, 20.522], [7.16, 5.774, 22.78], [8.911, 7.182, 22.297], [5.407, 8.44, 23.879], [1.909, 9.911, 22.492], [0.584, 5.829, 16.278], [6.321, 0.358, 15.675], [0.096, 0.812, 10.328], [1.84, 1.037, 14.484], [4.615, 5.688, 13.193], [1.859, 5.558, 18.753], [9.555, 8.102, 16.422], [8.638, 1.774, 15.596], [6.064, 5.681, 14.682], [2.414, 8.176, 18.371], [2.52, 10.152, 10.982], [5.148, 7.869, 12.726], [1.01, 9.475, 12.877], [0.852, 4.68, 13.501], [1.583, 1.13, 16.701], [-0.06, 10.602, 16.381], [7.094, 8.475, 20.646], [0.104, 4.409, 17.804], [3.65, 0.687, 20.588], [7.06, 6.321, 17.017], [2.654, 6.979, 16.356], [9.409, 2.98, 13.541]]}, "run_times": ["melt and quench of 2 cells with the learned potential PET-MAD, 64 runs (166 atoms): 2,533 to 7,048 s each on 4 vCPUs (AMD EPYC, Intel Xeon).", "r²SCAN relaxation, 128 runs (166 atoms): 292 to 1,799 s each on 16 vCPUs (AMD EPYC, Intel Xeon).", "HSE06 single point, 4 runs (166 atoms): 450 to 884 s each on 16 vCPUs (AMD EPYC, Intel Xeon)."]}